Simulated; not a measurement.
{"formula": "KCrMo2O8", "space_group": "P-3m1", "property": "band gap", "method": {"name": "HSE06, without phonons or spin–orbit coupling", "program": "dft", "known_error": "In our tests on 44 magnetic insulators of 3d metals, HSE06 missed the measured gap, mostly an edge of absorption, by 0.7 eV on average, and was usually too wide."}, "notes": ["Whether the gap is direct is judged in the zone of the magnetic cell, which is twice as large as the crystal's primitive cell and folds its bands.", "Excitations within a partly filled d shell can absorb light far below this gap.", "The remaining notes are on the crystal's structure and ground state.", "r²SCAN+U can choose the wrong magnetic order, or give one to a crystal that really has none."], "structure": {"cell": {"a": 5.651, "c": 7.033}, "sites": [["K", "1a", 0, 0, 0], ["Cr", "1b", 0, 0, 0.5], ["Mo", "2d", "1/3", "2/3", 0.2556], ["O", "2d", "1/3", "2/3", 1.0106], ["O", "6i", 0.1607, 0.8393, 0.3345]], "relaxed_in": "r²SCAN+U (U = 1 eV on Cr and 2.7 eV on Mo)", "starting_structure": "a calculated one from the Open Quantum Materials Database"}, "values": {"band_gap_eV": 4.19, "gap_type": "indirect", "least_direct_gap_eV": 4.36, "sizes_of_the_largest_moments_within_atomic_spheres_μB": {"Cr": 2.4}}, "ground_state": {"method": "r²SCAN+U", "program": "dft", "energy_above_hull_meV_per_atom": 6, "band_gap_eV": 2.97, "magnetic_order": "antiferromagnetic"}, "notes_on_the_results": {"notes": ["The remaining notes are on the crystal's structure and ground state.", "The crystal lies 6 meV per atom above another structure of this formula, one from the Materials Project in space group C2/c."]}, "run_times": {"this_property": ["HSE06 single point with band energies (24 atoms, 30 k-points, bands at 7 k-points, spin-polarised): 2.7 min on 16 vCPUs (Intel Xeon)."]}}